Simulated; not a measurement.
{"formula": "SrV3O7", "space_group": "Pnma", "property": "band gap and magnetic moments under pressure", "method": {"name": "r²SCAN+U (U = 1 eV on V), from cells of slightly less and more volume with the shape and atoms relaxed, at 0 K", "program": "dft", "known_error": "In our tests of r²SCAN on nine mostly stiff crystals without moments, the gap's dE/d ln V was on average 1.0 eV from the measured one and its dE/dP 7 meV per GPa, though a soft crystal's error per GPa can be many times that, and those tests say nothing of a magnet's slopes."}, "notes": ["The remaining notes are on the crystal's structure and ground state.", "r²SCAN+U can choose the wrong magnetic order, or give one to a crystal that really has none.", "A U can give moments to a compound with one d electron that really has none, as it does the metal SrVO₃, and VO₂, whose ions really pair."], "structure": {"cell": {"a": 10.918, "b": 10.471, "c": 5.28}, "sites": [["Sr", "4c", 0.0726, 0.25, 0.2207], ["V", "4c", 0.293, 0.25, 0.7261], ["V", "8d", 0.1897, 0.5177, 0.7312], ["O", "4c", 0.4417, 0.25, 0.7178], ["O", "8d", 0.0455, 0.5516, 0.7415], ["O", "8d", 0.2273, 0.1201, 0.4923], ["O", "8d", 0.2315, 0.1203, 0.9653]], "relaxed_in": "r²SCAN+U (U = 1 eV on V)", "starting_structure": "a calculated one from the Materials Project"}, "values": {"gap_slope_with_pressure_meV_per_GPa": null, "gap_slope_with_log_volume_eV": null, "least_direct_gap_slope_with_log_volume_eV": null, "log_moment_slope_with_log_volume": null, "hydrostatic_bulk_modulus_GPa": null}, "ground_state": {"method": "r²SCAN+U", "program": "dft", "energy_above_hull_meV_per_atom": 10, "band_gap_eV": 2.24, "magnetic_order": "antiferromagnetic"}, "notes_on_the_results": {"notes": ["Under pressure the structure rearranges, with atoms moving by up to 0.13 Å, so the numbers that follow may be far off, and don't count as results. With 2% less and more volume (steps of 0.02 in ln V), and the shape and atoms relaxed, in the same magnetic order, the pressure changes by +0.37 and −0.43 GPa, which is a bulk modulus of 20.2 GPa. Each 1% of volume changes a by 0.99%, b by −0.11% and c by 0.13%. The r²SCAN+U gap changes by −23 meV when squeezed and by +21 meV when stretched, so dE/d ln V is 1.10 eV and dE/dP is −54.7 meV per GPa. The least direct gap changes by −23 meV when squeezed and by +22 meV when stretched, so its dE/d ln V is 1.12 eV and its dE/dP is −55.4 meV per GPa. The integral of the spin density's size, which is 0.33 μB per atom, changes by −0.15% when squeezed and by +0.11% when stretched, so d ln m/d ln V is 0.07."]}, "run_times": {"this_property": ["r²SCAN+U relaxation in a fixed cell, 7 runs (44 atoms, 72 k-points, spin-polarised): from 3.5 min (4 steps) to 12 min (8 steps) on 16 vCPUs, summing to 55 min.", "r²SCAN+U single point with band energies, 3 runs (44 atoms, 72 k-points, bands at 74 k-points, spin-polarised): 2.0 to 3.4 min each on 16 vCPUs (AMD EPYC), summing to 7.7 min.", "Together these used 17 vCPU-hours."]}}